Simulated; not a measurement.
{"material": "P6₃/mmc Ti₂AlC(0001) on P-3m1 NiTe₂(0001)", "family": "joints between two conductors", "design": {"substrate": "NiTe2", "film": "Ti2AlC", "fit": 1}, "method": "One abrupt interface between two stoichiometric slabs in vacuum, at 0 K, with the film strained to the substrate. Indices are on the axes of each space group's standard setting. Each crystal was relaxed beforehand in r²SCAN+rVV10 in VASP. The learned potential PET-MAD ranked its faces and endings, and with D3 chose the arrangement, and but for magnetic metals and some other magnets set the film's thinning and inner displacements and each slab's far face, which DFT holds as they are. r²SCAN+rVV10 in our DFT code (PAW, 480 eV, dipole correction) relaxed up to 6 Å on each side of the interface, and the same atoms of each slab alone, for up to three pairs of endings. The values are those of the pair with the highest work of separation less the cost of its two cuts, which is the potential's less what the bare slabs gain in DFT.", "check_against_measurements": {"summary": "The works were compared with published values for 30 pairs. The 6 pairs of solid elements, whose values rest on estimated surface energies, were 0.27 J/m² off (root mean square), but the 24 of a metal on a carbide, nitride or boride, mostly measured as liquid drops and then raised by 28% (the median by which the solid metals' calculated surface energies exceed their liquids' measured surface tensions), were 1.3 J/m² too high on average, and their differences hardly beat predicting none (1.15 against 1.26 J/m²). The work functions of 41 faces, nearly all of elements, were 0.31 eV off, and 0.11 eV too low on average. Works between other compounds, and the distance, are unchecked. About a fifth of the library was added after this comparison: most of its magnets, ordered alloys and semimetals, every crystal of over 24 atoms, and those with Pr, Nd or a noble gas.", "properties": {"work of separation": {"bar": "missed, with an error in a change of 1.18 J/m², against a bar of 0.45 and 1.44 for predicting no change", "least_change_taken_as_resolved": "1.45 J/m²"}, "contact potential": {"bar": "missed, with an error in a change of 0.41 eV, against a bar of 0.30 and 0.82 for predicting no change", "least_change_taken_as_resolved": "0.45 eV"}}}, "warnings": ["Nothing tests how far the two crystals would react in time, or whether this interface could be grown. Other faces, endings or oxygen contents can give very different values."], "substrate": {"formula": "NiTe2", "space_group": "P-3m1", "lattice_lengths_A": [3.849, 3.849, 5.288], "face": "(0001)", "cells_in_the_ending": 1, "outer_planes_before_relaxing": "Te, Ni at 1.3 Å, Te at 2.6 Å", "on_the_relaxed_bare_face": "each element's outermost atom lies at a depth of 0.0 Å for Te and 1.3 Å for Ni", "bare_work_function_eV": 4.69}, "film": {"formula": "Ti2AlC", "space_group": "P6_3/mmc", "lattice_lengths_A": [3.052, 3.052, 13.682], "face": "(0001)", "cells_in_the_ending": 1, "outer_planes_before_relaxing": "Ti, C at 1.1 Å, Ti at 2.3 Å", "on_the_relaxed_bare_face": "each element's outermost atom lies at a depth of 0.0 Å for Ti, 1.2 Å for C and 4.7 Å for Al", "note": "The lattice lengths are the unstrained crystal's, and the bare levels the strained film's.", "bare_work_function_eV": 4.71}, "fit": "7 cells of Ti₂AlC(0001) on 4 of NiTe₂(0001), with [41-50] along [11-20], in 51.3 Å² and 92 atoms; the film is strained by −4.7% and −4.7% in the plane and +2.4% along its normal", "values": {"work_of_separation_J_per_m2": 2.92, "shortest_distance_across_A": 2.62, "contact_potential_eV": 0.03}, "standard_errors": {}, "definitions": {"work_of_separation_J_per_m2": "The energy to part the interface into two relaxed slabs, with the film still strained.", "shortest_distance_across_A": "The shortest distance between an atom of the substrate and one of the film.", "contact_potential_eV": "The film's work function less the substrate's, on the bare faces that join."}, "search": ["the learned potential PET-MAD, with D3's dispersion, relaxed 32 placings of 2 pairs of endings, and has a work of separation of 3.34 J/m² for this one", "NiTe₂ ends, before relaxing and in one cell of its face, in Te, Ni at 1.3 Å, Te at 2.6 Å", "Ti₂AlC ends, before relaxing and in one cell of its face, in Ti, C at 1.1 Å, Ti at 2.3 Å"], "other_endings": [], "bonding": "shortest distance across 2.62 Å (Ti–Te, the film's atom first); contacts within 1.17 times their covalent radii and 0.7 Å of both atoms' shortest: Ti–Te 23.4 per nm² at 2.62–3.06 Å", "structure": {"cell_A": [[7.698, 0.0, 0.0], [-3.849, 6.667, 0.0], [0.0, 0.0, 40.96]], "symbols": "Te Ni Te Te Ni Te Te Ni Te Te Ni Te Te Ni Te Te Ni Te Te Ni Te Te Ni Te Te Ni Te Te Ni Te Te Ni Te Te Ni Te Al Ti C Ti Al Ti C Ti Al Ti C Ti Al Ti C Ti Al Ti C Ti Al Ti C Ti Al Ti C Ti Al Ti C Ti Al Ti C Ti Al Ti C Ti Al Ti C Ti Al Ti C Ti Al Ti C Ti Al Ti C Ti", "substrate_atoms": 36, "positions_from_the_learned_potential_A": [[1.92, 1.11, 6.82], [3.85, 6.66, 8.15], [-0.0, 2.22, 9.42], [1.92, 1.11, 12.16], [0.0, 0.0, 13.46], [-0.0, 2.22, 14.76], [1.92, 1.12, 17.53], [3.82, 6.6, 18.64], [0.07, 2.53, 20.25], [-0.0, 4.44, 6.82], [5.77, 3.33, 8.15], [-1.93, 5.55, 9.42], [-0.0, 4.44, 12.16], [-1.92, 3.33, 13.46], [-1.92, 5.56, 14.76], [-0.09, 4.53, 17.39], [-1.92, 3.34, 18.77], [-2.22, 5.48, 20.25], [5.77, 1.11, 6.82], [0.0, 6.66, 8.15], [3.85, 2.22, 9.42], [5.77, 1.11, 12.16], [3.85, 0.0, 13.46], [3.85, 2.22, 14.76], [5.89, 1.16, 17.39], [3.93, 0.02, 18.65], [4.07, 2.02, 20.25], [3.85, 4.44, 6.82], [1.93, 3.33, 8.15], [1.92, 5.55, 9.42], [3.85, 4.44, 12.16], [1.92, 3.33, 13.46], [1.92, 5.56, 14.76], [3.83, 4.34, 17.39], [1.87, 3.4, 18.65], [1.92, 5.57, 20.16], [2.48, 3.97, 34.14], [0.82, 4.29, 31.87], [1.92, 5.56, 30.67], [2.47, 3.97, 29.48], [0.82, 4.29, 27.2], [2.47, 3.98, 24.91], [1.92, 5.56, 23.72], [0.83, 4.29, 22.51], [-0.27, 3.02, 34.14], [5.77, 3.34, 31.87], [-0.83, 4.61, 30.67], [-0.28, 3.02, 29.48], [5.76, 3.34, 27.2], [-0.3, 3.02, 24.9], [-0.83, 4.6, 23.68], [5.77, 3.34, 22.39], [1.93, 1.12, 34.14], [0.27, 1.43, 31.87], [1.37, 2.7, 30.67], [1.92, 1.11, 29.48], [0.27, 1.43, 27.2], [1.92, 1.12, 24.94], [1.34, 2.71, 23.75], [0.28, 1.41, 22.61], [4.67, 2.07, 34.14], [3.02, 2.38, 31.87], [4.12, 3.65, 30.67], [4.67, 2.07, 29.48], [3.02, 2.39, 27.2], [4.68, 2.09, 24.9], [4.13, 3.66, 23.68], [2.99, 2.39, 22.61], [6.87, 0.16, 34.14], [5.22, 0.48, 31.87], [6.32, 1.75, 30.67], [6.87, 0.16, 29.48], [5.22, 0.48, 27.2], [6.86, 0.16, 24.91], [6.31, 1.76, 23.68], [5.21, 0.48, 22.51], [-2.47, 4.92, 34.14], [3.57, 5.24, 31.87], [-3.03, 6.51, 30.67], [-2.48, 4.92, 29.48], [3.57, 5.24, 27.2], [-2.47, 4.9, 24.9], [-3.02, 6.49, 23.75], [3.57, 5.26, 22.51], [0.28, 5.88, 34.14], [-1.38, 6.19, 31.87], [3.57, 0.8, 30.67], [0.27, 5.88, 29.48], [-1.38, 6.2, 27.2], [0.27, 5.87, 24.91], [3.59, 0.82, 23.75], [-1.36, 6.22, 22.61]], "relaxed_positions_A": [[1.92, 1.11, 6.82], [3.85, 6.66, 8.15], [-0.0, 2.22, 9.42], [1.92, 1.11, 12.16], [0.0, 0.0, 13.46], [0.0, 2.22, 14.76], [1.94, 1.11, 17.51], [3.83, 6.56, 18.62], [0.08, 2.55, 20.25], [-0.0, 4.44, 6.82], [5.77, 3.33, 8.15], [-1.93, 5.55, 9.42], [0.0, 4.44, 12.16], [-1.92, 3.33, 13.46], [-1.92, 5.56, 14.76], [-0.08, 4.56, 17.37], [-1.92, 3.33, 18.73], [-2.24, 5.46, 20.26], [5.77, 1.11, 6.82], [0.0, 6.66, 8.15], [3.85, 2.22, 9.42], [5.77, 1.11, 12.16], [3.85, 0.0, 13.46], [3.85, 2.22, 14.76], [5.94, 1.14, 17.36], [3.97, 0.03, 18.62], [4.1, 2.0, 20.26], [3.85, 4.44, 6.82], [1.93, 3.33, 8.15], [1.92, 5.55, 9.42], [3.85, 4.44, 12.16], [1.92, 3.33, 13.46], [1.92, 5.56, 14.76], [3.81, 4.3, 17.37], [1.86, 3.41, 18.62], [1.93, 5.56, 20.24], [2.48, 3.97, 34.19], [0.83, 4.29, 31.92], [1.93, 5.55, 30.72], [2.48, 3.97, 29.54], [0.82, 4.29, 27.25], [2.48, 3.97, 24.94], [1.92, 5.56, 23.74], [0.83, 4.28, 22.54], [-0.27, 3.02, 34.19], [5.78, 3.33, 31.92], [-0.82, 4.6, 30.72], [-0.27, 3.02, 29.54], [5.77, 3.34, 27.25], [-0.29, 3.02, 24.93], [-0.83, 4.6, 23.7], [5.77, 3.34, 22.43], [1.93, 1.11, 34.19], [0.28, 1.43, 31.92], [1.38, 2.7, 30.72], [1.93, 1.11, 29.54], [0.27, 1.43, 27.25], [1.92, 1.12, 24.97], [1.35, 2.7, 23.77], [0.29, 1.39, 22.6], [4.68, 2.07, 34.19], [3.03, 2.38, 31.92], [4.13, 3.65, 30.72], [4.68, 2.06, 29.54], [3.02, 2.38, 27.25], [4.69, 2.08, 24.93], [4.13, 3.66, 23.7], [2.98, 2.39, 22.6], [6.88, 0.16, 34.19], [5.23, 0.48, 31.92], [6.33, 1.75, 30.72], [6.88, 0.16, 29.54], [5.22, 0.48, 27.25], [6.87, 0.17, 24.94], [6.32, 1.76, 23.7], [5.21, 0.48, 22.54], [-2.47, 4.92, 34.19], [3.58, 5.24, 31.92], [-3.02, 6.51, 30.72], [-2.47, 4.92, 29.54], [3.57, 5.24, 27.25], [-2.47, 4.9, 24.93], [-3.01, 6.49, 23.77], [3.58, 5.25, 22.54], [0.28, 5.87, 34.19], [-1.37, 6.19, 31.92], [3.58, 0.79, 30.72], [0.28, 5.87, 29.54], [-1.38, 6.19, 27.25], [0.27, 5.87, 24.94], [3.59, 0.82, 23.77], [-1.35, 6.22, 22.6]], "largest_force_eV_per_A": 0.016}, "run_times": ["structure search with the learned potential PET-MAD and D3 (92 atoms): 76 s on 16 vCPUs (Intel Xeon).", "r²SCAN+rVV10 relaxation of a slab in our DFT code, 3 runs (36 to 92 atoms): 98 to 655 s each on 16 vCPUs (Intel Xeon).", "r²SCAN+rVV10 single point of a slab in our DFT code, 3 runs (36 to 92 atoms): 87 to 390 s each on 16 vCPUs (Intel Xeon)."]}